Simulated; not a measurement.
{"formula": "InPuO4", "space_group": "Cmmm", "property": "Bader charges", "method": {"name": "r²SCAN+U (U = 1 eV on Pu), with Bader's analysis of the density", "program": "our DFT code", "known_error": "In our tests on over 100 crystals, our DFT code's and VASP's mean charges of an element differed by 0.01 e in the median, and by about 0.3 e at most, in perchlorates, where our DFT code's match a calculation with all the electrons."}, "notes": ["A Bader charge is not an oxidation state: in a salt it's usually smaller, and in an alloy it also counts how the atoms share the space.", "Our own script averages the atoms' charges, and gives any maximum of the density on a bond between two like atoms of a non-metal or metalloid to those atoms.", "The values leave out spin–orbit coupling.", "The remaining notes are on the crystal's structure and ground state.", "r²SCAN+U can choose the wrong magnetic order, or give one to a crystal that really has none."], "caution": "The crystal's structure or ground state is in some doubt; see the notes after the results.", "structure": {"cell": {"a": 6.84, "b": 6.922, "c": 3.472}, "sites": [["In", "2a", 0, 0, 0], ["Pu", "2c", 0.5, 0, 0.5], ["O", "4h", 0.1975, 0, 0.5], ["O", "4i", 0, 0.309, 0]], "relaxed_in": "r²SCAN+U (U = 1 eV on Pu)", "starting_structure": "a calculated one from the Alexandria database"}, "values": {"mean_charges_e": {"In": 2.03, "Pu": 2.65, "O": -1.17}, "mean_basin_volumes_Å3": {"In": 11.9, "Pu": 14.9, "O": 13.8}}, "ground_state": {"method": "r²SCAN+U", "program": "our DFT code", "energy_above_hull_meV_per_atom": 93, "magnetic_order": "antiferromagnetic"}, "notes_on_the_results": {"notes": ["The remaining notes are on the crystal's structure and ground state.", "The ground state's moments on plutonium are the spins alone, without the orbital moments that spin–orbit coupling brings. The real moments on plutonium, and their order, may be quite different, or they may vanish.", "An order of the f orbitals strains the crystal by up to 0.7% and shifts atoms by up to 0.02 Å, which is averaged out in the structure that is given."]}, "run_times": {"this_property": ["Our DFT code, r²SCAN+U single point with Bader charges (12 atoms, 224 k-points, spin-polarised): 27 s on 16 vCPUs (Intel Xeon)."]}}